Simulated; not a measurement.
{"formula": "VO", "space_group": "Fm-3m", "property": "relaxed structure and ground state", "method": {"name": "AM05", "program": "VASP 6.6.1", "in_general": "The crystal is relaxed with density functional theory in VASP, a plane-wave PAW code, using AM05, a GGA functional, with spin. DFT starts from a learned potential's guess (PET-MAD or PET-OMat) where that lies near the starting structure, and from the starting structure too where the guess goes far. A few collinear magnetic orders are tried wherever a moment survives, and the relaxation keeps the starting symmetry unless such an order lowers it. All this is at 0 K, for perfectly ordered crystals, without zero-point energy, spin–orbit coupling, a Hubbard U or long-range dispersion forces. VASP gives the energies, forces and stresses, and our own optimiser moves the atoms and the cell, with the stress corrected for the finite cutoff.", "caveats": ["The ground state's runs didn't search the filling of the open d or f shell, so a state of lower energy, perhaps with a gap, may have been missed.", "Real VO has many of both its V and its O sites empty. This is the ideal structure, with none empty."]}, "structure": {"cell": {"a": 4.177}, "sites": [["V", "4a", 0, 0, 0], ["O", "4b", 0.5, 0.5, 0.5]], "relaxed_in": "AM05", "starting_structure": "a calculated one from the Materials Project", "before_relaxation": {"space_group": "Fm-3m", "cell": {"a": 4.419}, "sites": [["V", "4a", 0, 0, 0], ["O", "4b", 0.5, 0.5, 0.5]]}}, "values": {"volume_Å3_per_atom": 9.11, "density_g_per_cm3": 6.1, "band_gap_eV": 0.0, "magnetic_order": "antiferromagnetic", "net_spin_moment_μB_per_formula_unit": 0.0, "largest_atomic_spin_moment_μB": 1.44}, "notes_on_the_results": {"notes": ["Relaxed VO: space group Fm-3m, 2 atoms in the primitive cell, 9.11 Å³ per atom, 6.10 g/cm³", "Neighbours: V has 6 O at 2.09 Å [VO₆ octahedron]. O has 6 V at 2.09 Å. The shortest V–V distance is 2.95 Å.", "Elemental O couldn't be calculated in AM05, so there is no formation energy.", "Magnetism: antiferromagnetic, with no net moment. Spins are opposed in 2/3 of the V–V pairs at 2.95 Å and in none at 4.18 Å. The spins form alternating (100) layers, 2.1 Å apart. The pairs that O bridges at over 140° are V–O–V at 4.18 Å (180°), all parallel. The moments within atomic spheres, whose radii are about 0.4 of each atom's shortest bond and so grow with it, are V ±1.44 μB.", "This is the lowest state found from five collinear starts. On the structure relaxed from parallel spins, rougher runs with fewer k-points give the states these energies in meV per V, by the share of V–V pairs that are opposed: this order (2/3 at 2.92 Å), −129; parallel (0.5 μB on V), −9.0; no moments, 0. With each relaxed and with the full k-points, this state lies 151 meV per V below the state without moments.", "Band gap (AM05): none, so it is a metal. The density of states at the Fermi level, averaged over about 0.1 eV, is 0.65 per eV per atom."]}, "run_times": {"this_calculation": ["The learned potential PET-OMat, first guess at the structure, which DFT may not use (2 atoms): 6 s on 4 vCPUs (AMD EPYC).", "VASP, AM05 single point, 10 runs: from 6 s (2 atoms, 9×9×9 k-mesh, light settings) to 98 s (2 atoms, 18×18×18 k-mesh, spin-polarised) on 16 vCPUs, summing to 4.6 min.", "The learned potential PET-OMat, finite-difference Hessian to precondition DFT's relaxation, 9 runs: from 7 s to 12 s (both of those: 2 atoms) on 4 vCPUs, summing to 83 s.", "VASP, AM05 relaxation, 11 runs: from 35 s (2 atoms, 18×18×18 k-mesh, 3 steps) to 4.0 min (2 atoms, 18×18×18 k-mesh, spin-polarised, 3 steps) on 16 vCPUs, summing to 20 min.", "VASP, AM05 single point with band energies (4 atoms, 2,916 k-points, bands at 288 k-points, spin-polarised): 1.7 min on 16 vCPUs (AMD EPYC).", "Together these used 7.1 vCPU-hours."]}}